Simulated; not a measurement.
{"formula": "KCrSnSe4", "space_group": "Pm", "property": "orbital make-up of the electronic states", "method": {"name": "r²SCAN+rVV10, with Löwdin's projections of the states", "program": "our DFT code", "known_error": "In our tests on 61 crystals, our DFT code and VASP agreed within 0.05 eV on a centre and 1 point on a share nine times in ten, but another choice of orbitals often changes a share by 10 to 60% of itself, and typically moves a centre by 0.1 eV, or by 0.3 for an early metal's d and 0.7 for a metal's p."}, "notes": ["Our DFT code projects the states on free atoms' orbitals, made orthogonal by Löwdin's method, and our own script averages over energy, so counts and shares are approximate.", "A shell's centre is the mean energy of the middle 80% of its filled states, over all its element's atoms, and its marks are the means around their 10% and 90% points. Its count includes its share of the bonds, so a formally empty shell has one too.", "Energies are from the valence-band top, and states are counted down to −17 eV. A shell may have gaps between its marks, so its centre is a mean and needn't be a level. Weight in a distant band can pull a mark far out, and the centre too.", "The shares of the highest filled and the lowest empty state are means over any states that are degenerate with them. Those within 0.3 eV can differ, since a flatter band nearby can outweigh that state.", "The rest of the states lies in shells that aren't named, such as most elements' outer s, or in no orbital, as between the atoms. Most metals' empty p shells aren't projected on, so their neighbours' counts and shares take in part of that weight.", "These states are calculated without spin–orbit coupling, which would split Se 4p and Sn 5p.", "The remaining notes are on the crystal's structure and ground state.", "Without a U, the gap in r²SCAN+rVV10 of a compound with moments on an open d shell can be several times too narrow.", "r²SCAN+rVV10 can choose the wrong magnetic order, or give one to a crystal that really has none."], "structure": {"cell": {"a": 6.489, "b": 3.82, "c": 8.127, "beta": 106.55}, "sites": [["K", "1a", 0, 0, 0], ["Cr", "1a", 0.1403, 0, 0.5073], ["Sn", "1b", 0.6423, 0.5, 0.5049], ["Se", "1a", 0.5284, 0, 0.6984], ["Se", "1a", 0.7535, 0, 0.3114], ["Se", "1b", 0.0559, 0.5, 0.6895], ["Se", "1b", 0.2275, 0.5, 0.3257]], "relaxed_in": "r²SCAN+rVV10", "starting_structure": "a calculated one, made by putting other elements into a structure from the Materials Project or the Crystallography Open Database and relaxing it with the learned potential PET-OMat"}, "values": {"filled_shells": {"K 3p": {"electrons_per_atom": 6.0, "centre_eV": -13.73, "lower_mark_eV": -13.9, "upper_mark_eV": -13.4}, "Cr 3d": {"electrons_per_atom": 4.7, "centre_eV": -1.82, "lower_mark_eV": -4.1, "upper_mark_eV": -0.7}, "Sn 5s": {"electrons_per_atom": 1.3, "centre_eV": -7.51, "lower_mark_eV": -13.3, "upper_mark_eV": -4.8}, "Sn 5p": {"electrons_per_atom": 2.1, "centre_eV": null, "lower_mark_eV": null, "upper_mark_eV": -1.7}, "Se 4p": {"electrons_per_atom": 4.7, "centre_eV": -2.15, "lower_mark_eV": -4.5, "upper_mark_eV": -0.5}}, "shares_within_0.3_eV_of_the_valence_band_top_percent": {"Se 4p": 88, "Cr 3d": 7, "Sn 5p": 2, "the rest": 2}, "shares_within_0.3_eV_of_the_conduction_band_bottom_percent": {"Se 4p": 46, "Sn 5s": 29, "Cr 3d": 17, "Sn 5p": 2, "the rest": 6}, "shares_of_the_highest_filled_state_percent": {"Se 4p": 88, "Cr 3d": 10, "the rest": 1}, "shares_of_the_lowest_empty_state_percent": {"Se 4p": 46, "Sn 5s": 29, "Cr 3d": 18, "Sn 5p": 1, "the rest": 6}}, "ground_state": {"method": "r²SCAN+rVV10", "program": "our DFT code", "energy_above_hull_meV_per_atom": 0, "magnetic_order": "antiferromagnetic"}, "notes_on_the_results": {"notes": ["Part of Sn 5p lies far down, among the s bands, which pull its lower mark down to −12.7 eV, and can pull its centre too, which comes out at −5.36 eV, so neither is given as a value.", "The highest energy at which K 3p holds most of the states is −13.55 eV, with no empty range between that and the next filled states."]}, "run_times": {"this_property": ["Our DFT code, r²SCAN+rVV10 single point with density of states (14 atoms, 96 k-points, 525-point k-mesh for the density of states, spin-polarised): 2.0 min on 16 vCPUs (Intel Xeon)."]}}